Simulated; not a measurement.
{"material": "Fd-3m LaMg₂(111) on Pm-3m LaZn(111)", "family": "joints between two conductors", "design": {"substrate": "LaZn", "film": "LaMg2", "fit": 1}, "method": "One abrupt interface between two stoichiometric slabs in vacuum, at 0 K, with the film strained to the substrate. Indices are on the axes of each space group's standard setting. Each crystal was relaxed beforehand in r²SCAN+rVV10 in VASP. The learned potential PET-MAD ranked its faces and endings, and with D3 chose the arrangement, and but for magnetic metals and some other magnets set the film's thinning and inner displacements and each slab's far face, which DFT holds as they are. r²SCAN+rVV10 in our DFT code (PAW, 480 eV, dipole correction) relaxed up to 6 Å on each side of the interface, and the same atoms of each slab alone, for up to three pairs of endings. The values are those of the pair with the highest work of separation less the cost of its two cuts, which is the potential's less what the bare slabs gain in DFT.", "check_against_measurements": {"summary": "The works were compared with published values for 30 pairs. The 6 pairs of solid elements, whose values rest on estimated surface energies, were 0.27 J/m² off (root mean square), but the 24 of a metal on a carbide, nitride or boride, mostly measured as liquid drops and then raised by 28% (the median by which the solid metals' calculated surface energies exceed their liquids' measured surface tensions), were 1.3 J/m² too high on average, and their differences hardly beat predicting none (1.15 against 1.26 J/m²). The work functions of 41 faces, nearly all of elements, were 0.31 eV off, and 0.11 eV too low on average. Works between other compounds, and the distance, are unchecked. About a fifth of the library was added after this comparison: most of its magnets, ordered alloys and semimetals, every crystal of over 24 atoms, and those with Pr, Nd or a noble gas.", "properties": {"work of separation": {"bar": "missed, with an error in a change of 1.18 J/m², against a bar of 0.45 and 1.44 for predicting no change", "least_change_taken_as_resolved": "1.45 J/m²"}, "contact potential": {"bar": "missed, with an error in a change of 0.41 eV, against a bar of 0.30 and 0.82 for predicting no change", "least_change_taken_as_resolved": "0.45 eV"}}}, "warnings": ["Nothing tests how far the two crystals would react in time, or whether this interface could be grown. Other faces, endings or oxygen contents can give very different values."], "caution": "Some of these results are doubtful; see the notes after them.", "substrate": {"formula": "LaZn", "space_group": "Pm-3m", "lattice_lengths_A": [3.736, 3.736, 3.736], "face": "(111)", "cells_in_the_ending": 1, "outer_planes_before_relaxing": "Zn, La at 1.1 Å, Zn at 2.2 Å", "on_the_relaxed_bare_face": "each element's outermost atom lies at a depth of 0.0 Å for Zn and 0.6 Å for La", "bare_work_function_eV": 3.44}, "film": {"formula": "LaMg2", "space_group": "Fd-3m", "lattice_lengths_A": [8.759, 8.759, 8.759], "face": "(111)", "cells_in_the_ending": 1, "outer_planes_before_relaxing": "La, Mg at 0.6 Å, La at 1.3 Å", "on_the_relaxed_bare_face": "each element's outermost atom lies at a depth of 0.0 Å for La and 0.4 Å for Mg", "note": "The lattice lengths are the unstrained crystal's, and the bare levels the strained film's.", "bare_work_function_eV": 3.12}, "fit": "3 cells of LaMg₂(111) on 4 of LaZn(111), with [11-2] along [10-1], in 96.7 Å² and 102 atoms; the film is strained by −1.5% and −1.5% in the plane and +1.1% along its normal", "values": {"work_of_separation_J_per_m2": 1.93, "shortest_distance_across_A": 2.71, "contact_potential_eV": -0.32}, "standard_errors": {"work_of_separation_J_per_m2": 0.08, "contact_potential_eV": 0.38, "shortest_distance_across_A": 0.07}, "definitions": {"work_of_separation_J_per_m2": "The energy to part the interface into two relaxed slabs, with the film still strained.", "shortest_distance_across_A": "The shortest distance between an atom of the substrate and one of the film.", "contact_potential_eV": "The film's work function less the substrate's, on the bare faces that join.", "standard_errors": "Rough allowances for tied endings, a field in a slab, charge in r²SCAN's bands or a semimetal's gap on the k-mesh. They aren't statistical, and leave out the method's own error."}, "search": ["the learned potential PET-MAD, with D3's dispersion, relaxed 32 placings of 4 pairs of endings, and has a work of separation of 1.83 J/m² for this one", "LaZn ends, before relaxing and in one cell of its face, in Zn, La at 1.1 Å, Zn at 2.2 Å", "LaMg₂ ends, before relaxing and in one cell of its face, in La, Mg at 0.6 Å, La at 1.3 Å"], "other_endings": ["in the same DFT with LaMg₂ ending in Mg₃, La at 1.9 Å, Mg at 2.5 Å, which ranks 0.14 J/m² behind: contact potential +0.44 eV and work of separation 1.77 J/m², with a bare work function of 3.88 eV for LaMg₂ and Mg–Zn nearest across (its joined cell's furthest atom, of Zn, moved 2.78 Å; less sure, for a rearranged joined cell and the start of a reaction or of mixing)", "in the same DFT with LaZn ending in La, Zn at 1.1 Å, La at 2.2 Å and LaMg₂ ending in Mg₃, La at 1.9 Å, Mg at 2.5 Å, which ranks 0.39 J/m² behind: contact potential +1.36 eV and work of separation 1.52 J/m², with a bare work function of 2.51 eV for LaZn, a bare work function of 3.88 eV for LaMg₂ and Mg–Zn nearest across (its joined cell's furthest atom, of La, moved 1.52 Å; less sure, for a rearranged joined cell)", "another pair of endings ties with the first, in this ranking or in the potential's alone, so its values could have come first"], "bonding": "shortest distance across 2.71 Å (Mg–Zn, the film's atom first); contacts within 1.17 times their covalent radii and 0.7 Å of both atoms' shortest: Mg–Zn 5.2 per nm² at 2.71–3.06 Å, La–La 7.2 per nm² at 3.08–3.94 Å, La–Zn 11.4 per nm² at 3.14–3.61 Å, Mg–La 1.0 per nm² at 3.48 Å", "structure": {"cell_A": [[10.568, 0.0, 0.0], [-5.284, 9.152, 0.0], [0.0, 0.0, 40.32]], "symbols": "La Zn La Zn La Zn La Zn La Zn La Zn La Zn La Zn La Zn La Zn La Zn La Zn La Zn La Zn La Zn La Zn La Zn La Zn La Zn La Zn La Zn La Zn La Zn La Zn Mg Mg Mg La Mg La Mg Mg Mg La Mg La Mg Mg Mg La Mg La Mg Mg Mg La Mg La Mg Mg Mg La Mg La Mg Mg Mg La Mg La Mg Mg Mg La Mg La Mg Mg Mg La Mg La Mg Mg Mg La Mg La", "substrate_atoms": 48, "positions_from_the_learned_potential_A": [[5.28, 9.14, 7.07], [-0.01, 3.04, 7.96], [2.64, 1.52, 9.08], [5.28, 9.15, 10.1], [-0.01, 3.05, 11.21], [2.64, 1.53, 12.26], [0.0, 0.0, 13.34], [0.01, 3.14, 14.39], [2.35, 1.45, 15.58], [-0.07, 0.21, 18.16], [0.15, 3.4, 17.74], [5.6, 0.27, 18.71], [7.92, 4.56, 7.07], [-2.65, 7.62, 7.96], [-0.0, 6.1, 9.08], [7.92, 4.58, 10.1], [-2.65, 7.62, 11.21], [-0.0, 6.1, 12.26], [-2.64, 4.58, 13.34], [-2.59, 7.72, 14.36], [-0.11, 6.12, 15.45], [7.91, 4.48, 16.6], [-2.48, 7.89, 17.63], [0.11, 6.5, 18.73], [-0.01, 9.14, 7.07], [5.28, 3.04, 7.96], [7.92, 1.52, 9.08], [-0.0, 9.15, 10.1], [5.28, 3.05, 11.21], [7.93, 1.53, 12.26], [5.28, 0.0, 13.34], [5.25, 2.95, 14.57], [8.15, 1.5, 15.5], [5.26, 0.3, 16.27], [5.2, 3.27, 17.67], [7.93, 1.72, 18.59], [2.64, 4.56, 7.07], [2.64, 7.62, 7.96], [5.28, 6.1, 9.08], [2.64, 4.58, 10.1], [2.64, 7.62, 11.21], [5.28, 6.1, 12.26], [2.64, 4.58, 13.34], [2.62, 7.62, 14.33], [5.45, 6.21, 15.42], [2.74, 4.47, 16.35], [2.65, 7.38, 17.37], [5.38, 6.62, 18.6], [5.31, 3.46, 33.25], [7.95, 1.94, 33.25], [5.32, 6.52, 33.25], [-2.61, 4.99, 31.41], [6.2, 1.94, 30.77], [4.43, 5.0, 30.21], [7.08, 0.42, 28.27], [4.43, 1.94, 28.27], [7.08, 3.47, 28.26], [4.44, 5.0, 26.32], [-2.61, 5.0, 25.71], [6.18, 1.96, 25.11], [3.57, 6.51, 23.21], [6.19, 5.0, 23.14], [3.54, 3.47, 23.16], [6.16, 1.95, 21.36], [4.33, 4.99, 20.52], [-2.6, 4.91, 19.87], [0.03, 6.51, 33.25], [2.66, 5.0, 33.25], [5.32, 0.42, 33.25], [2.67, 8.04, 31.41], [0.91, 5.0, 30.77], [-0.85, 8.05, 30.21], [1.8, 3.47, 28.27], [-0.85, 4.99, 28.27], [1.8, 6.52, 28.26], [-0.84, 8.05, 26.32], [2.67, 8.05, 25.71], [0.91, 4.99, 25.1], [3.54, 0.41, 23.2], [0.9, 8.04, 23.24], [-1.74, 6.5, 23.2], [0.92, 5.0, 21.31], [-0.9, 8.02, 20.74], [2.76, 8.22, 20.3], [0.03, 0.41, 33.25], [-2.62, 8.05, 33.25], [0.04, 3.47, 33.25], [2.67, 1.94, 31.41], [-4.37, 8.05, 30.77], [-0.85, 1.95, 30.21], [-3.49, 6.52, 28.27], [4.43, 8.04, 28.27], [1.8, 0.42, 28.26], [-0.84, 1.94, 26.32], [2.67, 1.95, 25.71], [-4.37, 8.04, 25.12], [-1.73, 3.47, 23.19], [0.92, 1.93, 23.17], [8.87, 0.45, 23.26], [-4.37, 8.05, 21.22], [-0.77, 1.95, 20.64], [2.68, 1.78, 19.92]], "relaxed_positions_A": [[5.28, 9.14, 7.07], [-0.01, 3.04, 7.96], [2.64, 1.52, 9.08], [5.28, 9.15, 10.1], [-0.01, 3.05, 11.21], [2.64, 1.53, 12.26], [0.0, 0.0, 13.34], [-0.01, 3.13, 14.37], [2.45, 1.52, 15.46], [-0.12, 0.18, 18.27], [0.08, 3.3, 17.66], [5.53, 0.19, 18.76], [7.92, 4.56, 7.07], [-2.65, 7.62, 7.96], [-0.0, 6.1, 9.08], [7.92, 4.58, 10.1], [-2.65, 7.62, 11.21], [0.0, 6.1, 12.26], [-2.64, 4.58, 13.34], [-2.6, 7.67, 14.38], [-0.1, 6.09, 15.47], [7.93, 4.58, 16.62], [-2.65, 7.82, 17.59], [0.07, 6.49, 18.69], [-0.01, 9.14, 7.07], [5.28, 3.04, 7.96], [7.92, 1.52, 9.08], [-0.0, 9.15, 10.1], [5.28, 3.05, 11.21], [7.93, 1.53, 12.26], [5.28, 0.0, 13.34], [5.24, 2.97, 14.51], [8.04, 1.59, 15.43], [5.2, 0.16, 16.32], [5.27, 3.19, 17.68], [7.97, 1.6, 18.62], [2.64, 4.56, 7.07], [2.64, 7.62, 7.96], [5.28, 6.1, 9.08], [2.64, 4.58, 10.1], [2.64, 7.62, 11.21], [5.28, 6.1, 12.26], [2.64, 4.58, 13.34], [2.63, 7.63, 14.3], [5.41, 6.12, 15.4], [2.73, 4.54, 16.53], [2.65, 7.57, 17.39], [5.27, 6.44, 18.61], [5.3, 3.4, 33.38], [7.94, 1.89, 33.38], [5.31, 6.47, 33.37], [-2.62, 4.93, 31.54], [6.19, 1.89, 30.9], [4.42, 4.94, 30.34], [7.07, 0.36, 28.4], [4.43, 1.89, 28.39], [7.07, 3.41, 28.39], [4.43, 4.94, 26.45], [-2.62, 4.94, 25.84], [6.2, 1.92, 25.22], [3.57, 6.46, 23.32], [6.2, 4.96, 23.25], [3.54, 3.42, 23.23], [6.2, 1.9, 21.38], [4.39, 4.9, 20.66], [-2.56, 4.87, 19.97], [0.02, 6.45, 33.38], [2.65, 4.94, 33.38], [5.31, 0.37, 33.37], [2.66, 7.98, 31.54], [0.9, 4.94, 30.9], [-0.86, 7.99, 30.34], [1.79, 3.41, 28.4], [-0.86, 4.94, 28.39], [1.79, 6.46, 28.39], [-0.85, 7.99, 26.45], [2.67, 7.99, 25.84], [0.92, 4.96, 25.22], [3.54, 0.37, 23.27], [0.9, 8.01, 23.35], [-1.74, 6.46, 23.27], [0.94, 4.97, 21.29], [-0.9, 7.96, 20.79], [2.7, 8.09, 20.43], [0.02, 0.35, 33.38], [-2.63, 7.99, 33.38], [0.03, 3.42, 33.37], [2.66, 1.88, 31.54], [-4.38, 7.99, 30.9], [-0.86, 1.89, 30.34], [-3.49, 6.46, 28.4], [4.43, 7.99, 28.39], [1.79, 0.36, 28.39], [-0.85, 1.89, 26.45], [2.67, 1.89, 25.84], [-4.36, 8.02, 25.23], [-1.71, 3.44, 23.26], [0.93, 1.9, 23.23], [8.87, 0.39, 23.36], [-4.41, 7.96, 21.24], [-0.79, 1.89, 20.72], [2.7, 1.72, 19.94]], "largest_force_eV_per_A": 0.07}, "notes_on_the_results": {"warnings": ["The joined cell has rearranged, moving an atom of Zn in LaZn by 3.2 Å, and another search could end elsewhere."]}, "run_times": ["structure search with the learned potential PET-MAD and D3 (102 atoms): 202 s on 16 vCPUs (AMD EPYC).", "r²SCAN+rVV10 relaxation of a slab in our DFT code, 7 runs (48 to 102 atoms): 54 to 342 s each on 16 vCPUs (AMD EPYC, Intel Xeon).", "r²SCAN+rVV10 single point of a slab in our DFT code, 7 runs (48 to 102 atoms): 38 to 976 s each on 16 vCPUs (AMD EPYC, Intel Xeon)."]}